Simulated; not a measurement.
{"formula": "BaAg2Al", "space_group": "R-3m", "property": "plasma frequency and Fermi velocity", "method": {"name": "r²SCAN", "program": "The DFT code and BoltzTraP2 26.3.1", "known_error": "In our tests on 28 metals, its plasma frequencies missed the measured ones by 13% in the median and were mostly too high, most of all in the magnets Fe and FeSn, at 1.7 and 2.6 times the measured."}, "notes": ["BoltzTraP2 interpolated the bands from 208 irreducible k-points. The sums over the Fermi surface are at 300 K, without spin–orbit coupling. The plasma frequency is Drude's, unscreened. All electrons are taken to have one mean free path λ, which isn't calculated. Correlations that make electrons heavier are left out."], "structure": {"cell": {"a": 4.62, "c": 17.464}, "sites": [["Ba", "3a", 0, 0, 0], ["Ag", "6c", 0, 0, 0.1939], ["Al", "3b", 0, 0, 0.5]], "relaxed_in": "r²SCAN", "starting_structure": "a calculated one from the Alexandria database"}, "values": {"plasma_frequency_eV": 5.1, "rms_fermi_velocity_1e5_m_per_s": 7.43, "resistivity_times_mean_free_path_1e-16_ohm_m2": 15.9, "lowest_plasma_frequency_eV": 1.94, "highest_plasma_frequency_eV": 6.1, "resistivity_times_mean_free_path_along_best_axis_1e-16_ohm_m2": 11.5, "resistivity_times_mean_free_path_along_worst_axis_1e-16_ohm_m2": 69.2}, "ground_state": {"method": "r²SCAN", "program": "dft", "energy_above_hull_meV_per_atom": 43, "magnetic_order": "none"}, "notes_on_the_results": {"notes": ["The plasma frequency is 6.10 eV in the ab plane and 1.94 along c, with a root mean square of 5.10. On their own k-mesh, these sums have 0.49 states per eV and atom at the Fermi level.", "The resistivity times λ is 11.5 × 10⁻¹⁶ Ω m² in the ab plane and 69.2 along c, with a harmonic mean of 15.9."]}, "run_times": {"this_property": ["r²SCAN single point with band energies, 3 runs (4 atoms, 500 k-points): from 9 s (bands at 80 k-points) to 18 s (bands at 320 k-points) on 4 vCPUs (AMD EPYC), summing to 41 s.", "BoltzTraP2, band interpolation and Boltzmann transport, 2 runs (4 atoms, 3 bands): 8 s (80 irreducible k-points) and 11 s (208 irreducible k-points) on 4 vCPUs (AMD EPYC).", "Together these used 4.0 vCPU-minutes."]}}